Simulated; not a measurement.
{"formula": "CsPdF3", "space_group": "Pm-3m", "property": "effective masses", "method": {"name": "r²SCAN without spin–orbit coupling or phonons, as the bare bands' conductivity masses, averaged over each edge's carriers at 300 K", "program": "The DFT code and BoltzTraP2 26.3.1", "known_error": "We have no test on magnets, whose masses depend strongly on the functional."}, "notes": ["The distance to the next band is the least at one k-point, among the states within 0.1 eV of the edge.", "The moments are held in their order, which a real crystal may have lost at 300 K. Another order, even of nearly the same energy, can halve or double a heavy mass.", "The remaining notes are on the crystal's structure and ground state.", "r²SCAN can choose the wrong magnetic order, or give one to a crystal that really has none."], "caution": "Some of these results are doubtful; see the notes after them.", "values": {"electron_mass_mₑ": 1.8, "electron_density_of_states_mass_mₑ": 4.2, "effective_density_of_conduction_states_at_300_K_per_cm3": 2.2e+20, "distance_to_the_next_conduction_band_of_its_spin_eV": 0.64, "hole_mass_mₑ": 1.0, "hole_density_of_states_mass_mₑ": 9.7, "effective_density_of_valence_states_at_300_K_per_cm3": 7.6e+20, "distance_to_the_next_valence_band_of_its_spin_eV": 0.0}, "structure": {"cell": {"a": 4.37}, "sites": [["Cs", "1a", 0, 0, 0], ["Pd", "1b", 0.5, 0.5, 0.5], ["F", "3c", 0, 0.5, 0.5]], "relaxed_in": "r²SCAN", "starting_structure": "a calculated one from the Open Quantum Materials Database"}, "ground_state": {"method": "r²SCAN", "program": "dft", "energy_above_hull_meV_per_atom": 0, "magnetic_order": "antiferromagnetic"}, "notes_on_the_results": {"notes": ["Two bands of one spin meet at the valence top, to within 5 meV.", "The gap of these bands, 1.90 eV, is well under HSE06's, 3.63, so their edges may be other states than the real ones, or have other shapes.", "The magnetic cell is twice as large as the crystal's primitive cell. That folds the bands, so the next band can be the same one, brought from another wavevector.", "The remaining notes are on the crystal's structure and ground state.", "Without a U, the gap in r²SCAN of a compound with moments on an open d shell can be several times too narrow."]}, "run_times": {"this_property": ["r²SCAN single point with band energies, 2 runs (10 atoms, 6×6×6 k-mesh, spin-polarised): 8 s (bands at 20 k-points) and 15 s (bands at 1 k-point) on 4 vCPUs (Intel Xeon).", "r²SCAN single point with band energies, 5 runs (10 atoms, 6×6×6 k-mesh, spin-polarised): from 5 s (bands at 122 k-points) to 47 s (bands at 320 k-points) on 16 vCPUs, summing to 84 s.", "BoltzTraP2, band interpolation and Boltzmann transport (10 atoms, 14 bands, 474 irreducible k-points): 23 s on 4 vCPUs (Intel Xeon).", "Together these used 25 vCPU-minutes."]}}